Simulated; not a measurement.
{"formula": "Rb2FeBr4", "space_group": "P-1", "property": "electric field gradients and quadrupole couplings", "method": {"name": "r²SCAN+U+rVV10 (U = 2.5 eV on Fe)", "program": "dft", "known_error": "In our tests on 74 crystals, none a known magnet or with a U, 83 quadrupole couplings lay typically 10% from the measured ones, but small ones can be far off, and in four salts with nearly degenerate d orbitals Fe's Mössbauer splittings were mostly 1.6 to 3 times too large."}, "notes": ["The gradients are for atoms at rest. Vzz is the tensor's principal value of largest size. A coupling is the size of eQVzz/h, for the isotope's tabulated quadrupole moment Q (Stone, IAEA, INDC(NDS)-0833, 2021). A site's number counts its element's sites in the structure's order.", "The gradients are those of the magnetic state, whose order, uneven filling of the orbitals or slight distortion can give a site a gradient or an asymmetry that the structure's symmetry forbids. Where it makes a site's atoms differ, the largest is given. An NQR line leaves out the hyperfine field of that order, which would split it.", "The remaining notes are on the crystal's structure and ground state.", "In our tests on five chlorides and bromides, the gap in r²SCAN with a U was up to 1.5 eV too narrow.", "r²SCAN+U+rVV10 can choose the wrong magnetic order, or give one to a crystal that really has none.", "With a U, an order of the d orbitals can distort a crystal far more than it really does."], "caution": "The crystal's structure or ground state is in some doubt; see the notes after the results.", "values": {"sites": {"Rb1": {"Vzz_1e21_V_per_m2": -3.21, "asymmetry": 0.33, "isotope": "87Rb", "quadrupole_coupling_size_MHz": 10.4, "highest_NQR_line_MHz": 5.27}, "Rb2": {"Vzz_1e21_V_per_m2": -1.27, "asymmetry": 0.31, "isotope": "87Rb", "quadrupole_coupling_size_MHz": 4.1, "highest_NQR_line_MHz": 2.08}, "Fe": {"Vzz_1e21_V_per_m2": 19.4, "asymmetry": 0.04}, "Br1": {"Vzz_1e21_V_per_m2": 13.6, "asymmetry": 0.26, "Vzz_axis": "towards a neighbouring Fe", "isotope": "79Br", "quadrupole_coupling_size_MHz": 102, "highest_NQR_line_MHz": 51.5}, "Br2": {"Vzz_1e21_V_per_m2": 13.7, "asymmetry": 0.26, "Vzz_axis": "towards a neighbouring Fe", "isotope": "79Br", "quadrupole_coupling_size_MHz": 102, "highest_NQR_line_MHz": 51.8}, "Br3": {"Vzz_1e21_V_per_m2": 15.4, "asymmetry": 0.11, "Vzz_axis": "towards a neighbouring Fe", "isotope": "79Br", "quadrupole_coupling_size_MHz": 115, "highest_NQR_line_MHz": 57.7}, "Br4": {"Vzz_1e21_V_per_m2": 16.8, "asymmetry": 0.32, "Vzz_axis": "towards a neighbouring Fe", "isotope": "79Br", "quadrupole_coupling_size_MHz": 126, "highest_NQR_line_MHz": 63.9}}}, "structure": {"cell": {"a": 7.102, "b": 7.474, "c": 9.741, "alpha": 89.46, "beta": 69.56, "gamma": 89.68}, "sites": [["Rb", "2i", 0.1952, 0.2448, 0.4629], ["Rb", "2i", 0.2992, 0.2526, 0.9147], ["Fe", "2i", 0.2059, 0.7478, 0.7153], ["Br", "2i", 0.0219, 0.9939, 0.2185], ["Br", "2i", 0.0234, 0.5079, 0.2247], ["Br", "2i", 0.3687, 0.7484, 0.4458], ["Br", "2i", 0.4211, 0.7537, 0.8623]], "relaxed_in": "r²SCAN+U+rVV10 (U = 2.5 eV on Fe)", "starting_structure": "a calculated one from the Alexandria database"}, "ground_state": {"method": "r²SCAN+U+rVV10", "program": "dft", "energy_above_hull_meV_per_atom": 11, "magnetic_order": "antiferromagnetic"}, "notes_on_the_results": {"notes": ["By Löwdin's projections, Br2's p orbital along the axis of Vzz holds 1.80 electrons, and the two across it 1.93 each on average; Br3's p orbital along the axis of Vzz holds 1.81 electrons, and the two across it 1.94 each on average; Br4's p orbital along the axis of Vzz holds 1.80 electrons, and the two across it 1.94 each on average. These counts move charge from anions to cations, so they compare only between sites with like neighbours, and to about 0.03 electron. In our tests an imbalance of under 0.2 electron followed the gradient poorly.", "The remaining notes are on the crystal's structure and ground state.", "The crystal's relaxation began in space group P2_1/m with 14 atoms in the primitive cell, and didn't keep that symmetry.", "The electrons with a U may settle in several states, and this is the lowest that a search found in this cell."]}, "run_times": {"this_property": ["r²SCAN+U+rVV10 single point with electric field gradients (28 atoms, 60 k-points, spin-polarised): 80 s on 16 vCPUs (Intel Xeon).", "r²SCAN+U+rVV10 single point (28 atoms, 60 k-points, spin-polarised): 69 s on 16 vCPUs (AMD EPYC).", "Together these used 40 vCPU-minutes."]}}